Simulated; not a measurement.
{"formula": "Y8NSe3S4", "space_group": "R-3m", "property": "relaxed structure and formation energy", "method": {"name": "r²SCAN", "program": "dft", "known_error": "On compounds other than oxides and halides in our tests, it missed measured formation enthalpies by 0.06 eV per atom and volumes by 1.6% on average. Its competing phases and elements may have used any of our builds. Put on one zero, their energies agreed within 0.13 meV per atom in nine of ten, but about one magnetic run in fifty ended in another state."}, "notes": ["A learned potential took the relaxation's first steps, and DFT finished it. No distortion of lower symmetry was looked for, except any that an order of spins or orbitals brings, so the crystal may be unstable against one.", "The hull is built from a list of measured and predicted phases of these elements, in the same method. Most of those were relaxed by a learned potential and then loosely by DFT, which in a few left the potential's cell as it was.", "In our tests the cohesive energies of 22 transition metals missed by 0.4 eV per atom on average, and a compound carries its elements' errors in proportion.", "The states at the Fermi level are averaged over about 0.1 eV.", "A label such as Y1 counts that element's sites, in the structure's order.", "Our list of phases has no other structure of this formula, so none was compared."], "structure": {"cell": {"a": 7.895, "c": 19.089}, "sites": [["Y", "6c", 0, 0, 0.2428], ["Y", "18h", 0.1475, 0.8525, 0.0792], ["N", "3a", 0, 0, 0], ["Se", "9e", 0.5, 0, 0], ["S", "3b", 0, 0, 0.5], ["S", "9d", 0.5, 0, 0.5]], "relaxed_in": "r²SCAN", "before_relaxation": {"source": "a calculated one from the Alexandria database", "space_group": "R-3m", "cell": {"a": 7.927, "c": 19.149}, "sites": [["Y", "6c", 0, 0, 0.2428], ["Y", "18h", 0.1472, 0.8528, 0.079], ["N", "3a", 0, 0, 0], ["Se", "9e", 0.5, 0, 0], ["S", "3b", 0, 0, 0.5], ["S", "9d", 0.5, 0, 0.5]]}}, "values": {"formation_energy_eV_per_atom": -2.085, "energy_above_hull_meV_per_atom": 58, "cohesive_energy_eV_per_atom": 5.66, "band_gap_eV": 0.0, "states_at_fermi_level_per_eV_per_atom": 0.35, "unenhanced_sommerfeld_coefficient_mJ_per_K2_per_mol_of_atoms": 0.83, "density_g_per_cm3": 5.27, "volume_Å3_per_atom": 21.47, "magnetic_order": "none", "dimensions_of_bonding": 3, "is_polar": false, "nearest_neighbours_Å": {"Y–N": 2.52, "Y–S": 2.7, "Y–Se": 2.85}, "neighbours": {"Y1": "3 S at 2.70 Å and 3 Se at 2.86 Å [YS₃Se₃ octahedron, angles 87 to 94°]", "Y2": "1 N at 2.52 Å, 3 S (2 at 2.73 and 1 at 3.04 Å), 2 Se at 2.85 Å and 5 Y (2 at 3.49, 2 at 3.64 and 1 at 3.72 Å) [YNS₃Se₂ octahedron, uneven bonds, angles 83 to 96°]", "N": "6 Y at 2.52 Å", "Se": "6 Y (4 at 2.85 and 2 at 2.86 Å)", "S1": "6 Y at 3.04 Å", "S2": "6 Y (2 at 2.70 and 4 at 2.73 Å)"}, "lowest_mixture_of_other_formulas": [{"formula": "Y2SeS", "space_group": "R-3m", "share_of_atoms": 0.688, "formation_energy_eV_per_atom": -2.153, "structure_is_from": "Alexandria"}, {"formula": "Y3N2S", "space_group": "P-3m1", "share_of_atoms": 0.188, "formation_energy_eV_per_atom": -2.062, "structure_is_from": "OQMD"}, {"formula": "Y4SeS3", "space_group": "P6_3/mmc", "share_of_atoms": 0.125, "formation_energy_eV_per_atom": -2.21, "structure_is_from": "Alexandria"}], "energy_above_that_mixture_meV_per_atom": 58}, "notes_on_the_results": {"notes": ["Through its 3 Se and 3 S, Y1 shares edges with 12 Y, and corners with 6 Y (Y–S/Se–Y 180°). Through its 1 N, 2 Se and 3 S, Y2 shares edges with 12 Y, and corners with 6 Y (Y–N/S/Se–Y 180°).", "The formation energy is relative to hcp Y (ferromagnetic in r²SCAN, unlike the real metal; the moments lower that metal by about 40 meV per Y atom), N₂ molecules, trigonal Se and orthorhombic S₈.", "No lower state came from starting with parallel spins."]}, "run_times": {"relaxation_and_ground_state": ["The learned potential PET-MAD, first guess at the structure, which DFT may not use (16 atoms): 9 s on 4 vCPUs (Intel Xeon).", "r²SCAN single point, 4 runs (16 atoms): from 14 s (3×3×3 k-mesh, spin-polarised) to 24 s (98 k-points, spin-polarised, light settings) on 4 vCPUs (AMD EPYC), summing to 72 s.", "r²SCAN single point (16 atoms, 9×9×9 k-mesh): 16 s on 16 vCPUs (AMD EPYC).", "r²SCAN relaxation (16 atoms, 5×5×5 k-mesh, 5 steps): 9 s on 16 vCPUs (AMD EPYC).", "r²SCAN single point with band energies (16 atoms, 5×5×5 k-mesh, bands at 91 k-points): 14 s on 16 vCPUs (Intel Xeon).", "Together these used 16 vCPU-minutes."]}}